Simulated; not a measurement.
{"formula": "Ba2SmNbO6", "space_group": "Fm-3m", "property": "electric field gradients and quadrupole couplings", "method": {"name": "r²SCAN", "program": "our DFT code", "known_error": "In our tests on 74 crystals, 83 quadrupole couplings of various elements lay typically 10% from the measured ones, and within 25% four times in five, though small ones can be far off."}, "notes": ["The gradients are for atoms at rest. Vzz is the tensor's principal value of largest size. A coupling is the size of eQVzz/h, for the isotope's tabulated quadrupole moment Q (Stone, IAEA, INDC(NDS)-0833, 2021).", "Any hyperfine field from the 4f moments of Sm is left out.", "The remaining notes are on the crystal's structure and ground state.", "A real form can lie above another if it is made at high pressure or temperature. DFT can also misrank two forms, as r²SCAN puts rutile above anatase, and hcp Co above bcc.", "Sm is calculated as trivalent, with its 4f electrons held in the core, so their moment and levels are left out. Its PAW file is pslibrary's, regenerated with an added f projector that was set by agreement with VASP.", "Sm's empty 4f level may really lie below the conduction band, and narrow the gap.", "The gap in r²SCAN is usually too narrow, unless a real 4f level lies inside it."], "values": {"sites": {"Ba": {"Vzz_1e21_V_per_m2": 0.0}, "Sm": {"Vzz_1e21_V_per_m2": 0.0}, "Nb": {"Vzz_1e21_V_per_m2": 0.0}, "O": {"Vzz_1e21_V_per_m2": -1.72, "asymmetry": 0.0, "Vzz_axis": "along ⟨100⟩ (towards a neighbouring Nb)", "isotope": "17O", "quadrupole_coupling_size_MHz": 1.06, "highest_NQR_line_MHz": 0.319}}}, "structure": {"cell": {"a": 8.566}, "sites": [["Ba", "8c", 0.25, 0.25, 0.25], ["Sm", "4a", 0, 0, 0], ["Nb", "4b", 0.5, 0.5, 0.5], ["O", "24e", 0.2673, 0, 0]], "relaxed_in": "r²SCAN", "starting_structure": "a calculated one from the Materials Project"}, "ground_state": {"method": "r²SCAN", "program": "our DFT code", "energy_above_hull_meV_per_atom": 9, "magnetic_order_without_4f_moments": "none"}, "notes_on_the_results": {"notes": ["Among the atoms of O, Vzz lies along 3 different directions.", "By Löwdin's projections, O's p orbital along the axis of Vzz holds 1.66 electrons, and the two across it 1.66 each on average. These counts move charge from anions to cations, so they compare only between sites with like neighbours, and to about 0.03 electron. In our tests an imbalance of under 0.2 electron followed the gradient poorly.", "The remaining notes are on the crystal's structure and ground state.", "The crystal lies 9 meV per atom above another structure of this formula, one built by analogy with a form of Ba₂NdNbO₆, in space group C2/m."]}, "run_times": {"this_property": ["Our DFT code, r²SCAN single point with electric field gradients (10 atoms, 6×6×6 k-mesh): 7 s on 4 vCPUs (AMD EPYC).", "Our DFT code, r²SCAN single point (10 atoms, 6×6×6 k-mesh): 8 s on 4 vCPUs (AMD EPYC).", "Together these used 60 vCPU-seconds."]}}